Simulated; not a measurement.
{"formula": "MgZr3N4", "space_group": "I4/mmm", "property": "surface energy and work function", "of": {"face": "(0 0 1)", "terminations": ["MgZrN2, with Zr2N2 at 2.28 Å beneath it as cut", "Zr2N2, with MgZrN2 at 2.28 Å beneath it as cut"]}, "method": {"name": "r²SCAN on a slab", "program": "dft", "known_error": "In our r²SCAN tests, work functions were 0.2 eV too low on average and up to 0.7 (37 faces of 16 crystals), and five elements' mean surface energies within 21% of measurement; compounds' are untested."}, "notes": ["The surface stress is rough: in our test on one face of a metal, it went from 0.8 to 1.9 N/m with the mesh and the thickness.", "The slab's two sides differ, so its energy and stress are their means, and any pair of numbers is in the order of the terminations.", "The slab is bare and stoichiometric. A learned potential (PET-OMat) chose its cut and starting positions, from which r²SCAN relaxed it, with its middle held. A reconstruction may have been missed, and no other thickness was tried."], "caution": "Some of these results are doubtful; see the notes after them.", "values": {"mean_surface_energy_J_per_m2": 1.46, "work_function_eV": [2.18, 2.05], "mean_tensile_surface_stress_averaged_over_directions_N_per_m": 3.2, "outer_atoms_move_out_from_slab_middle_A": [{"Zr": -0.03, "Mg": -0.04, "N": -0.02}, {"N": 0.02, "Zr": -0.13}]}, "structure": {"cell": {"a": 4.53, "c": 9.102}, "sites": [["Mg", "2a", 0, 0, 0], ["Zr", "2b", 0, 0, 0.5], ["Zr", "4d", 0, 0.5, 0.25], ["N", "4c", 0, 0.5, 0], ["N", "4e", 0, 0, 0.2465]], "relaxed_in": "r²SCAN", "starting_structure": "a calculated one from the Alexandria database", "slab": {"atoms": 24, "thickness_A": 13.7, "surface_cell": {"a": 4.53, "b": 4.53, "gamma": 90.0}}}, "ground_state": {"method": "r²SCAN", "program": "dft", "energy_above_hull_meV_per_atom": 14, "magnetic_order": "none"}, "notes_on_the_results": {"notes": ["The final run, on a finer mesh than the relaxation's, leaves forces of up to 0.12 eV/Å, so the moves are rough.", "The cut breaks 19.5 Zr–Zr (3.21 Å), 14.6 Zr–N (2.28 to 2.31 Å) and 4.9 Mg–N (2.24 Å) bonds per nm², for the two new faces together.", "The remaining notes are on the crystal's structure and ground state.", "The crystal lies 14 meV per atom above another structure of this formula, one from our own calculations in space group Pm-3m."]}, "run_times": {"this_property": ["The learned potential PET-OMat, first guess at the structure, which DFT may not use (8 atoms): 14 s on 4 vCPUs (AMD EPYC).", "The learned potential PET-OMat, screening and relaxations of candidate slabs, 3 runs (at most 112 atoms): from 24 s (1 face) to 2.5 min (12 faces) on 16 vCPUs (AMD EPYC), summing to 3.7 min.", "r²SCAN relaxation in a fixed cell (24 atoms, 64 k-points, cell with vacuum, 6 steps): 45 s on 4 vCPUs (Intel Xeon 6975P-C).", "r²SCAN relaxation in a fixed cell, 4 runs (cell with vacuum): from 28 s (40 atoms, 32 k-points, 6 steps) to 57 s (48 atoms, 32 k-points, 7 steps) on 16 vCPUs (AMD EPYC), summing to 2.4 min.", "r²SCAN single point, 7 runs: from 16 s (40 atoms, 72 k-points, cell with vacuum) to 51 s (48 atoms, 72 k-points, cell with vacuum) on 16 vCPUs (AMD EPYC), summing to 3.2 min.", "r²SCAN single point, 2 runs (8 atoms): 45 s (2,304 k-points) and 64 s (2,160 k-points) on 4 vCPUs.", "Together these used 2.7 vCPU-hours.", "These runs were for 5 cuts of its faces together."]}}